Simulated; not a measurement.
{"material": "amorphous Al₅₄La₄₆ oxynitride with 5% N", "nominal_atomic_percent": {"Al": 21.92, "La": 18.67, "N": 2.97, "O": 56.44}, "how_its_cells_were_made": "The learned potential PET-MAD-S 1.6 cooled 6 melts of about 101 atoms (starting temperature 3400 to 4200 K) at 76 to 93 K/ps, with its pressure corrected to DFT's, to 45% of their starting temperature, and then to 300 K in a few ps. VASP, in r²SCAN+rVV10 without spin, then relaxed each glass's atoms and volume at 0 K. Springs kept the hot anions from pairing. So fast a quench leaves more disorder than a real glass has, and the composition may really crystallise or unmix.", "cell": "Number 2 of 6. One cell's values scatter about the glass's.", "atoms_in_the_cell": {"Al": 22, "La": 19, "N": 3, "O": 57}, "structure": {"method": "A learned potential's quench, last relaxed in r²SCAN+rVV10 by our DFT code.", "cubic_cell_side_angstrom": 11.216, "positions_angstrom": {"Al": [[5.87, 5.86, 7.66], [2.4, 9.4, 5.64], [8.71, 10.66, 0.42], [2.62, 10.87, 0.46], [4.74, 8.48, 10.81], [10.27, 1.12, 4.56], [10.17, 5.37, 3.29], [7.83, 3.92, 8.59], [2.26, 0.38, 3.53], [11.07, 9.29, 10.74], [3.72, 10.11, 8.3], [8.71, 4.92, 0.39], [7.33, 1.72, 10.31], [8.47, 3.37, 3.08], [11.16, 6.75, 0.71], [4.43, 0.51, 5.7], [1.45, 4.84, 2.83], [5.65, 11.04, 0.5], [9.05, 3.27, 5.79], [1.55, 0.79, 9.36], [3.01, 2.65, 1.8], [5.85, 2.72, 1.56]], "La": [[10.2, 6.08, 8.9], [9.96, 1.66, 8.61], [4.68, 2.21, 8.65], [4.62, 4.16, 4.5], [2.44, 7.28, 9.07], [10.39, 9.15, 3.41], [7.48, 7.66, 1.75], [8.33, 6.7, 5.8], [5.63, 8.53, 4.89], [3.07, 7.86, 2.4], [1.67, 3.93, 10.04], [7.43, 0.21, 3.26], [7.39, 0.15, 6.72], [1.85, 2.31, 6.04], [11.07, 1.52, 1.31], [10.97, 9.53, 7.23], [1.48, 6.23, 5.75], [5.34, 5.31, 10.81], [7.33, 8.76, 8.99]], "N": [[2.79, 11.14, 5.21], [2.43, 9.08, 7.45], [8.99, 4.14, 9.97]], "O": [[1.51, 3.6, 1.59], [4.83, 11.15, 7.36], [2.88, 5.64, 3.36], [7.71, 9.1, 3.66], [10.29, 7.15, 6.74], [9.71, 10.79, 1.84], [4.42, 3.69, 1.79], [3.32, 8.17, 4.76], [3.1, 11.17, 9.63], [4.81, 9.04, 9.17], [2.33, 2.22, 8.37], [0.54, 0.82, 3.65], [2.79, 4.37, 5.79], [4.5, 6.34, 8.61], [6.12, 4.27, 8.41], [6.81, 2.99, 2.97], [4.47, 2.24, 6.04], [0.27, 8.43, 1.02], [3.58, 7.27, 0.05], [8.88, 4.27, 7.2], [0.39, 1.96, 10.21], [9.37, 6.92, 3.56], [3.82, 3.73, 10.17], [9.54, 10.82, 5.02], [7.13, 10.21, 1.03], [0.84, 6.01, 10.65], [0.34, 6.09, 2.25], [8.83, 1.08, 10.98], [5.32, 7.69, 2.72], [10.54, 2.28, 5.91], [7.91, 1.99, 5.5], [7.15, 5.39, 1.08], [5.78, 10.98, 4.83], [0.35, 4.67, 4.24], [5.55, 1.01, 1.75], [2.59, 1.39, 0.69], [7.49, 6.56, 8.2], [2.3, 10.39, 2.22], [7.53, 2.1, 8.58], [8.91, 4.43, 4.44], [9.29, 9.41, 10.64], [9.49, 4.26, 1.92], [6.32, 7.77, 10.92], [0.95, 10.71, 10.87], [1.15, 5.49, 7.99], [9.48, 6.53, 0.26], [2.96, 2.05, 3.46], [7.24, 8.85, 6.65], [0.53, 0.36, 7.99], [6.46, 2.96, 11.16], [4.26, 9.94, 0.52], [0.77, 8.85, 5.06], [9.39, 1.89, 3.2], [5.91, 5.96, 5.88], [6.12, 0.44, 10.14], [9.02, 10.74, 8.15], [0.11, 8.34, 9.28]]}}, "density": {"method": "The volume that VASP's r²SCAN+rVV10 gave after the learned potential's quench.", "known_error": "It was 4% from the measured density (root mean square) in 45 oxide glasses and dense films.", "g_per_cm3": 4.93}, "thermal_conductivity": {"method": "Calculated by the harmonic theory of Allen and Feldman, in r²SCAN+rVV10 without spin, by our plane-wave PAW DFT code. That relaxed the cell's atoms again at its volume, to 0.003 eV/Å, and found its force constants by perturbation theory, at 500 eV and Γ. They were interpolated to 4×4×4 wavevectors, with the long-ranged forces of the Born charges. A mode's diffusivity sums its couplings to the others by the heat flux, and we gave that sum's delta function a Gaussian's standard deviation of 1.1 meV, which is four spacings of the lower half of the modes. The modes have Bose–Einstein statistics, and the structure is frozen at every temperature. Anharmonicity, the long free paths of sound waves, any electrons' heat and a film's interfaces are left out.", "known_error": "It usually reads low, and it failed its check on films. For about 55 bulk oxide glasses at room temperature, it gave a median 0.8 of the measured value, and 0.65 to 1.1 for eight in ten. About a quarter of those were measured as diffusivities, which we multiplied by our own heat capacities. For 19 oxide and nitride films the median was 0.8 too, but that range was 0.5 to 1.6, and it predicted the changes between one laboratory's films no better than assuming none. In–Zn and In–Ga–Zn oxides read 0.45 to 0.75, and no oxide of Hf or Zr could be checked. Other temperatures are nearly unchecked, and the cold values can be much lower still, as Si₃N₄'s was at 100 K.", "at_300_k_w_per_m_k": 0.815, "along_x_y_and_z_at_300_k_w_per_m_k": [0.841, 0.79, 0.814], "by_temperature_w_per_m_k": {"100 K": 0.408, "150 K": 0.57, "200 K": 0.683, "250 K": 0.761, "300 K": 0.815, "400 K": 0.883, "500 K": 0.92, "600 K": 0.943}}, "dielectric_response": {"method": "Perturbation theory in r²SCAN+rVV10 by our DFT code, on a shifted 2×2×2 mesh, with the ions' part from the harmonic modes at Γ. One soft mode can dominate that part in a cell.", "known_error": "These weren't themselves checked against measurements. In 356 oxide cells both constants were a median 2% above those of a method in VASP, whose static constant erred by about 25% against measured oxides. That one was 1.6 to 1.8 times too high for five of nine films with much La or Zr, and only 0.4 to 0.6 of the four highest measured constants, those of Nb₂O₅, SrTa₂O₆, LaLuO₃ and a bismuth borate.", "electronic_dielectric_constant": 3.68, "static_dielectric_constant": 19.6, "mean_born_charges_e": {"Al": 2.63, "La": 4.01, "N": -2.5, "O": -2.22}}, "run_times": ["r²SCAN+rVV10 relaxation, perturbation theory with a field and Allen–Feldman sums in our DFT code (101 atoms): 576 s on 16 vCPUs (AMD EPYC)."]}